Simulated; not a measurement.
{"material": "amorphous La₀.₆Ta₀.₄O₁.₉ on monolayer MoS₂", "family": "amorphous insulators on monolayer channels", "design": {"channel": "MoS2", "host": "La", "guest": "Ta", "share": 0.4, "nitrogen": 0}, "what": "one periodic stack of amorphous La₀.₆Ta₀.₄O₁.₉ and monolayer MoS₂, with two interfaces", "formula": "La22Mo12Ta14H8O72S24", "method": "A stack is periodic, with one perfect trigonal prismatic sheet of 12 formula units between the two faces of a film of the insulator. The film was melted and quenched alone by the learned potential PET-MAD, with every mass set to 25 u, and four hydrogens on each face, which extra anions balance (two H₂O in an oxide). Restraints kept it within 21 Å, the anions apart, and each hydrogen on an anion near its face. That potential, with D3's dispersion, laid the sheet on the film and set the stack's height. Then r²SCAN+rVV10 relaxed its atoms for up to about eight steps at Γ, and r²SCAN at one other k-point lined up the sheet and the film's middle by the potentials at their atoms. The insulator's edges are medians over 6 cells of the glass alone, which PET-MAD quenched and r²SCAN relaxed. They are from PBE0 with 1/ε∞ of exact exchange, in one snapshot of PET-MAD's zero-point and 300 K vibrations. The sheet is cut from the 2H crystal, as r²SCAN+rVV10 relaxes that. Its edges are the free sheet's in HSE06, each moved as spin–orbit coupling moves r²SCAN's. The code is our DFT code, but for the crystal, the spin–orbit shifts and the glass's ε∞, which are VASP's.", "check_against_measurements": {"summary": "This method failed its check, against 20 barriers for holes by photoemission on MoS₂ and WS₂ of one or more layers. A change of insulator was 1.31 eV off (root mean square), where 0.5 was allowed and predicting no change gives 1.28. The values were 1.0 eV off, and the worst, one each of TiO₂ and ZnO, 2.5 eV. Three changes of channel on silica were 0.95 eV off, against 0.57. Six conduction edges by internal photoemission were from 0.4 eV too low to 1.4 eV too high. These figures are from before hydrogen was tethered to the anions in the melt. The channel's gap, which the barrier for electrons subtracts, is unchecked, as are the density, the permittivity and the bonds.", "properties": {}}, "caveats": ["The barriers rest on the dipoles of the film's faces, which the potential and the assumed amount of hydrogen set, and the standard errors leave that out. The potential feels no long-range field, and nothing keeps a film unpolarised. So a stack's barriers are for the film's middle, between faces whose own can differ by 2 eV. An insulator that is grown on a sheet may meet it quite differently, and its screening of the sheet's gap isn't included.", "A stack has a gap if r²SCAN gives it over 0.3 eV at its one k-point. The others are averaged in, and the mean is unsound if they are the majority.", "By our own rule, a cell is partly crystallised if its cations' strongest Bragg peak is over half a perfect crystal's. Glassy ones have 0.15 to 0.4 of it, and some lie between.", "The hybrid's gaps of these glasses can miss those of real films by about 2 eV either way. Silica's is 9.9 eV against a measured 8.9 (Afanas'ev and Stesmans, 2000).", "The quick quench leaves defects in some films, such as molecules of water, or silicon with under four anions."], "this_stack": {"electron_barrier_ev": 3.228, "hole_barrier_ev": 0.557, "r2scan_gap_at_one_k_point_ev": 1.578}, "mean_of_all_stacks": {"electron_barrier_ev": 3.2, "hole_barrier_ev": 0.585, "percent_with_a_gap": 100.0}, "partly_crystallised": false, "strongest_bragg_peak_of_the_cations": 0.258, "closest_pair_across_without_hydrogen": {"atoms": "S–O", "angstrom": 2.93}, "hydrogens_on_no_anion": 0, "oxygens_with_two_or_more_hydrogens": 1, "quench_ps": 15.3, "structure_from_learned_potential": {"lattice_angstrom": [[11.0, 0.0, 0.0], [-5.5, 9.526, 0.0], [0.0, 0.0, 25.038]], "sites_fractional": [["Mo", 0.1756, 0.6783, 0.0522], ["S", 0.8398, 0.3407, 0.9919], ["S", 0.8424, 0.3428, 0.1145], ["Mo", 0.3414, 0.0114, 0.0522], ["S", 0.0089, 0.6783, 0.9902], ["S", 0.0104, 0.6796, 0.114], ["Mo", 0.1753, 0.1778, 0.0519], ["S", 0.8425, 0.8453, 0.99], ["S", 0.8415, 0.8442, 0.1139], ["Mo", 0.3424, 0.5105, 0.0519], ["S", 0.0081, 0.1768, 0.9901], ["S", 0.0092, 0.1773, 0.1144], ["Mo", 0.5091, 0.8451, 0.0525], ["S", 0.1746, 0.5109, 0.9899], ["S", 0.1762, 0.5115, 0.1141], ["Mo", 0.5071, 0.3429, 0.0522], ["S", 0.1751, 0.0113, 0.9898], ["S", 0.1751, 0.0126, 0.1139], ["Mo", 0.6762, 0.6787, 0.0516], ["S", 0.3424, 0.3437, 0.9899], ["S", 0.3417, 0.3446, 0.1143], ["Mo", 0.8415, 0.0108, 0.0524], ["S", 0.5092, 0.6783, 0.9903], ["S", 0.5097, 0.6778, 0.1138], ["Mo", 0.6738, 0.1755, 0.0532], ["S", 0.3418, 0.8448, 0.9903], ["S", 0.3416, 0.8454, 0.1144], ["Mo", 0.843, 0.5106, 0.0524], ["S", 0.5089, 0.1774, 0.9906], ["S", 0.5077, 0.1776, 0.1151], ["Mo", 0.0087, 0.8452, 0.052], ["S", 0.6757, 0.51, 0.99], ["S", 0.6746, 0.5108, 0.1131], ["Mo", 0.0088, 0.3429, 0.0524], ["S", 0.6749, 0.0112, 0.9905], ["S", 0.6752, 0.0105, 0.1151], ["La", 0.3498, 0.1254, 0.5949], ["La", 0.4118, 0.0457, 0.252], ["Ta", 0.3741, 0.3057, 0.3148], ["Ta", 0.1995, 0.7719, 0.6078], ["O", 0.139, 0.5594, 0.2607], ["La", 0.6356, 0.5466, 0.2362], ["O", 0.9665, 0.1511, 0.7076], ["O", 0.7383, 0.8621, 0.702], ["O", 0.4414, 0.2964, 0.2481], ["Ta", 0.7011, 0.22, 0.6138], ["O", 0.9839, 0.0065, 0.6244], ["O", 0.0588, 0.4502, 0.7498], ["O", 0.2195, 0.4165, 0.6761], ["O", 0.2996, 0.9304, 0.6542], ["Ta", 0.5496, 0.6905, 0.4864], ["O", 0.1543, 0.2481, 0.4233], ["O", 0.6052, 0.8299, 0.5409], ["O", 0.9021, 0.0117, 0.4906], ["La", 0.6587, 0.4629, 0.5175], ["O", 0.8073, 0.7011, 0.3742], ["O", 0.7514, 0.6283, 0.596], ["O", 0.3522, 0.5873, 0.4597], ["O", 0.4313, 0.6802, 0.6826], ["O", 0.27, 0.842, 0.416], ["O", 0.7914, 0.1123, 0.5886], ["O", 0.3952, 0.2256, 0.5027], ["O", 0.5962, 0.5033, 0.7046], ["O", 0.2609, 0.1071, 0.3263], ["O", 0.0391, 0.5887, 0.5845], ["O", 0.8568, 0.1736, 0.4234], ["O", 0.5378, 0.5135, 0.4362], ["O", 0.2591, 0.2829, 0.5885], ["La", 0.8303, 0.2379, 0.7475], ["O", 0.6969, 0.674, 0.8201], ["O", 0.0741, 0.3768, 0.5357], ["O", 0.3177, 0.5187, 0.7753], ["O", 0.3968, 0.7202, 0.8701], ["O", 0.6079, 0.3318, 0.6119], ["O", 0.5391, 0.5095, 0.3202], ["O", 0.6595, 0.1963, 0.2685], ["O", 0.9584, 0.403, 0.3399], ["O", 0.8738, 0.3513, 0.6494], ["Ta", 0.4442, 0.8758, 0.3931], ["La", 0.1723, 0.8574, 0.7445], ["O", 0.3677, 0.2527, 0.6847], ["O", 0.7306, 0.7096, 0.4861], ["O", 0.0536, 0.5304, 0.4516], ["O", 0.044, 0.7036, 0.3285], ["O", 0.8213, 0.7803, 0.2457], ["O", 0.7915, 0.3303, 0.5317], ["La", 0.7127, 0.2379, 0.3637], ["La", 0.3263, 0.0959, 0.426], ["O", 0.0102, 0.6661, 0.7984], ["O", 0.0295, 0.2831, 0.8271], ["Ta", 0.9333, 0.9514, 0.696], ["La", 0.2791, 0.3645, 0.5038], ["La", 0.4473, 0.4875, 0.6376], ["O", 0.4432, 0.5927, 0.235], ["O", 0.5412, 0.0725, 0.5715], ["O", 0.1624, 0.9332, 0.2387], ["O", 0.4401, 0.1029, 0.7573], ["O", 0.7658, 0.4747, 0.3135], ["La", 0.0061, 0.9073, 0.3118], ["O", 0.0785, 0.016, 0.7505], ["Ta", 0.657, 0.5192, 0.3807], ["O", 0.1557, 0.8838, 0.561], ["Ta", 0.2386, 0.5821, 0.716], ["O", 0.72, 0.3785, 0.7411], ["O", 0.0679, 0.9595, 0.4185], ["La", 0.903, 0.8321, 0.5514], ["Ta", 0.5153, 0.3108, 0.7348], ["La", 0.7804, 0.5307, 0.8254], ["O", 0.3942, 0.8268, 0.2374], ["La", 0.831, 0.5541, 0.6654], ["La", 0.5613, 0.7253, 0.7777], ["O", 0.5756, 0.8402, 0.4327], ["O", 0.8704, 0.5137, 0.2215], ["O", 0.2538, 0.3781, 0.3196], ["O", 0.9652, 0.7939, 0.6874], ["O", 0.9091, 0.6163, 0.5073], ["O", 0.4869, 0.5418, 0.542], ["O", 0.9131, 0.0261, 0.3515], ["O", 0.4911, 0.9913, 0.3338], ["La", 0.5602, 0.889, 0.6308], ["La", 0.1345, 0.5616, 0.8364], ["O", 0.9269, 0.4888, 0.8836], ["Ta", 0.9583, 0.5344, 0.2933], ["O", 0.5338, 0.0583, 0.4319], ["O", 0.6374, 0.1126, 0.6759], ["O", 0.4024, 0.9488, 0.8637], ["La", 0.0342, 0.2505, 0.6184], ["La", 0.1818, 0.4729, 0.3882], ["O", 0.4981, 0.2905, 0.3698], ["O", 0.2897, 0.7348, 0.7673], ["La", 0.1894, 0.2731, 0.7599], ["O", 0.3687, 0.6982, 0.3434], ["Ta", 0.9732, 0.0843, 0.421], ["O", 0.6727, 0.2386, 0.8347], ["O", 0.4412, 0.3428, 0.7932], ["O", 0.7463, 0.4402, 0.4221], ["La", 0.7035, 0.0604, 0.4987], ["O", 0.3431, 0.7535, 0.5833], ["Ta", 0.3382, 0.6581, 0.2675], ["Ta", 0.979, 0.4786, 0.5214], ["O", 0.6311, 0.9844, 0.7861], ["La", 0.9975, 0.7098, 0.4259], ["Ta", 0.5307, 0.0639, 0.8144], ["O", 0.1385, 0.6645, 0.6772], ["H", 0.7151, 0.2729, 0.2445], ["H", 0.9239, 0.5287, 0.1892], ["H", 0.8406, 0.8292, 0.2118], ["H", 0.1211, 0.8777, 0.2071], ["H", 0.4016, 0.8181, 0.8702], ["H", 0.9993, 0.2231, 0.8581], ["H", 0.8824, 0.4077, 0.9066], ["H", 0.4305, 0.7111, 0.9047]]}, "structure_after_r2scan": {"lattice_angstrom": [[11.0, 0.0, 0.0], [-5.5, 9.526, 0.0], [0.0, 0.0, 25.038]], "sites_fractional": [["Mo", 0.1437, 0.651, 0.0454], ["S", 0.8082, 0.3159, 0.984], ["S", 0.8104, 0.3168, 0.1084], ["Mo", 0.3092, 0.9837, 0.0455], ["S", 0.9763, 0.6515, 0.9833], ["S", 0.9785, 0.6528, 0.1074], ["Mo", 0.1436, 0.1513, 0.0455], ["S", 0.8095, 0.8177, 0.9833], ["S", 0.8107, 0.8188, 0.1081], ["Mo", 0.3101, 0.4838, 0.0461], ["S", 0.9761, 0.1508, 0.9831], ["S", 0.9768, 0.1513, 0.1079], ["Mo", 0.4763, 0.8177, 0.0457], ["S", 0.1441, 0.4842, 0.983], ["S", 0.1432, 0.4843, 0.1081], ["Mo", 0.476, 0.3168, 0.0465], ["S", 0.1435, 0.9846, 0.9828], ["S", 0.1432, 0.985, 0.1078], ["Mo", 0.6441, 0.6512, 0.0461], ["S", 0.311, 0.3177, 0.9835], ["S", 0.3091, 0.3172, 0.1086], ["Mo", 0.8093, 0.9845, 0.0457], ["S", 0.4777, 0.6501, 0.9844], ["S", 0.4767, 0.6513, 0.1082], ["Mo", 0.6425, 0.15, 0.0464], ["S", 0.3095, 0.8174, 0.9831], ["S", 0.3093, 0.8172, 0.1079], ["Mo", 0.8108, 0.4839, 0.0459], ["S", 0.4766, 0.1511, 0.9837], ["S", 0.4751, 0.149, 0.1089], ["Mo", 0.9771, 0.8187, 0.0455], ["S", 0.6436, 0.4835, 0.9837], ["S", 0.6439, 0.484, 0.1085], ["Mo", 0.9764, 0.3176, 0.0455], ["S", 0.6428, 0.9845, 0.9832], ["S", 0.6426, 0.9834, 0.1086], ["La", 0.3576, 0.1309, 0.5963], ["La", 0.4182, 0.0573, 0.2586], ["Ta", 0.3798, 0.3176, 0.315], ["Ta", 0.204, 0.7766, 0.609], ["O", 0.1465, 0.5719, 0.258], ["La", 0.6472, 0.5553, 0.2401], ["O", 0.9768, 0.1577, 0.7106], ["O", 0.7534, 0.8661, 0.7087], ["O", 0.4469, 0.308, 0.2479], ["Ta", 0.7095, 0.2286, 0.6162], ["O", 0.9919, 0.0149, 0.6269], ["O", 0.0668, 0.4624, 0.7522], ["O", 0.2294, 0.423, 0.6798], ["O", 0.3203, 0.9344, 0.6547], ["Ta", 0.5577, 0.6987, 0.4889], ["O", 0.1653, 0.2596, 0.4245], ["O", 0.6143, 0.8392, 0.5434], ["O", 0.9139, 0.0228, 0.4921], ["La", 0.6674, 0.4715, 0.5198], ["O", 0.8139, 0.7087, 0.3747], ["O", 0.7573, 0.6354, 0.5991], ["O", 0.3607, 0.5957, 0.4613], ["O", 0.4416, 0.6869, 0.6842], ["O", 0.2784, 0.8519, 0.4174], ["O", 0.7984, 0.1206, 0.5913], ["O", 0.4003, 0.2325, 0.5045], ["O", 0.6045, 0.5099, 0.7104], ["O", 0.2692, 0.117, 0.3258], ["O", 0.0403, 0.5942, 0.588], ["O", 0.8666, 0.1839, 0.4244], ["O", 0.5466, 0.5243, 0.4379], ["O", 0.2688, 0.2905, 0.5922], ["La", 0.8421, 0.2466, 0.7495], ["O", 0.7052, 0.6805, 0.8267], ["O", 0.0811, 0.3849, 0.5386], ["O", 0.3242, 0.5265, 0.7785], ["O", 0.4166, 0.7275, 0.8694], ["O", 0.6164, 0.3415, 0.6134], ["O", 0.5452, 0.5194, 0.3211], ["O", 0.6677, 0.2104, 0.2684], ["O", 0.9667, 0.4124, 0.3397], ["O", 0.8809, 0.3582, 0.653], ["Ta", 0.4539, 0.8864, 0.3954], ["La", 0.1916, 0.8708, 0.7456], ["O", 0.3792, 0.2539, 0.6898], ["O", 0.739, 0.7179, 0.4879], ["O", 0.0612, 0.5388, 0.4535], ["O", 0.0513, 0.7105, 0.3293], ["O", 0.8376, 0.7879, 0.2441], ["O", 0.7997, 0.3385, 0.5337], ["La", 0.7215, 0.2461, 0.3653], ["La", 0.3351, 0.1061, 0.4275], ["O", 0.0338, 0.6877, 0.8047], ["O", 0.0398, 0.2911, 0.8295], ["Ta", 0.9464, 0.9594, 0.6991], ["La", 0.2862, 0.3729, 0.5073], ["La", 0.4605, 0.493, 0.6404], ["O", 0.4553, 0.61, 0.2346], ["O", 0.5492, 0.0817, 0.5728], ["O", 0.171, 0.9412, 0.2375], ["O", 0.4583, 0.1135, 0.7682], ["O", 0.7736, 0.4881, 0.3124], ["La", 0.0149, 0.9162, 0.3137], ["O", 0.0915, 0.0231, 0.7537], ["Ta", 0.6632, 0.5272, 0.3823], ["O", 0.1606, 0.8927, 0.5647], ["Ta", 0.2494, 0.5902, 0.7173], ["O", 0.731, 0.3876, 0.7474], ["O", 0.077, 0.9691, 0.4192], ["La", 0.9077, 0.8409, 0.5548], ["Ta", 0.5246, 0.3173, 0.7406], ["La", 0.8028, 0.5514, 0.8273], ["O", 0.397, 0.8386, 0.2369], ["La", 0.8397, 0.5616, 0.668], ["La", 0.5715, 0.7332, 0.7791], ["O", 0.5829, 0.8488, 0.4351], ["O", 0.873, 0.5097, 0.2204], ["O", 0.2619, 0.3924, 0.319], ["O", 0.9826, 0.8036, 0.6879], ["O", 0.9174, 0.6251, 0.5093], ["O", 0.4954, 0.5505, 0.5445], ["O", 0.9248, 0.0365, 0.3525], ["O", 0.5062, 0.0023, 0.3353], ["La", 0.5548, 0.8973, 0.6311], ["La", 0.1504, 0.5693, 0.8371], ["O", 0.9351, 0.4807, 0.8873], ["Ta", 0.9665, 0.5423, 0.2932], ["O", 0.543, 0.0693, 0.4334], ["O", 0.6416, 0.1213, 0.6783], ["O", 0.4387, 0.9618, 0.8768], ["La", 0.0421, 0.2566, 0.6214], ["La", 0.1914, 0.4853, 0.3906], ["O", 0.5052, 0.3013, 0.3695], ["O", 0.3062, 0.7456, 0.769], ["La", 0.2009, 0.2805, 0.7629], ["O", 0.3749, 0.7109, 0.3433], ["Ta", 0.9839, 0.0953, 0.4224], ["O", 0.7005, 0.248, 0.8433], ["O", 0.4437, 0.3467, 0.7976], ["O", 0.7546, 0.4487, 0.4224], ["La", 0.7132, 0.0697, 0.5006], ["O", 0.3425, 0.7554, 0.5809], ["Ta", 0.3455, 0.6706, 0.2674], ["Ta", 0.9866, 0.487, 0.5236], ["O", 0.647, 0.994, 0.7913], ["La", 0.0033, 0.7169, 0.4278], ["Ta", 0.5539, 0.0754, 0.8235], ["O", 0.1507, 0.6725, 0.6794], ["H", 0.7228, 0.2921, 0.2466], ["H", 0.9328, 0.528, 0.1898], ["H", 0.857, 0.8443, 0.2124], ["H", 0.1317, 0.863, 0.2132], ["H", 0.4257, 0.8274, 0.8746], ["H", 0.0029, 0.2308, 0.8603], ["H", 0.8698, 0.3804, 0.8863], ["H", 0.4617, 0.7124, 0.8999]]}, "definitions": "The barrier for holes is the channel's valence edge less the insulator's, and that for electrons is the insulator's conduction edge less the channel's. By our own rule, the glass's valence edge passes over one filled level for every 20 anions, which in oxides usually puts it 0.2 to 0.7 eV under the highest, and with nitrogen can put it further. Its conduction edge passes over up to as many empty levels that are spread over fewer than ten atoms.", "run_times": ["r²SCAN and HSE06 on the channel in our DFT code, 2 runs (3 to 12 atoms): 8 to 30 s each on 16 vCPUs (AMD EPYC, Intel Xeon).", "melt, quench and vibrations of the glass with PET-MAD, 6 runs (93 atoms): 707 to 1,874 s each on 4 vCPUs (AMD EPYC, Intel Xeon).", "r²SCAN relaxation of the glass in our DFT code, 6 runs (93 atoms): 169 to 746 s each on 16 vCPUs (AMD EPYC, Intel Xeon).", "levels of the glass in our DFT code, once with HSE06 and twice with dielectric-dependent PBE0, 6 runs (93 atoms): 213 to 417 s each on 16 vCPUs (AMD EPYC, Intel Xeon).", "melt and quench of the film with PET-MAD, 16 runs (116 atoms): 1,809 to 2,712 s each on 4 vCPUs (AMD EPYC).", "relaxation of the sheet on the film with PET-MAD and D3, 16 runs (152 atoms): 348 to 884 s each on 4 vCPUs (AMD EPYC).", "r²SCAN+rVV10 relaxation of the stack in our DFT code, 16 runs (152 atoms): 69 to 183 s each on 16 vCPUs (AMD EPYC, Intel Xeon)."]}